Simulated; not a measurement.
{"formula": "Cr3NiSb4", "space_group": "P-3m1", "property": "optical response and colour of a metal", "method": {"name": "r²SCAN", "program": "dft", "known_error": "In our tests on 21 metals, its reflectance near 633 nm missed the measured one by 4 percentage points in the median, but by 19 to 28 in copper, TiN and AuAl₂, and in an earlier test by 38 in VN."}, "notes": ["The spectrum is that of independent particles, without local fields or spin–orbit coupling. The free electrons' damping isn't calculated, but taken as 0.1 eV. The transitions between bands are smeared by 0.1 eV, and their lifetimes, which would smooth peaks and dips, are left out.", "A reflectance is a flat surface's at normal incidence, and the colour is that of its mirror reflection in daylight. They and ε are means over polarisations. The film is free-standing and has that mean ε, and the sunlight is AM1.5G. The sphere is far smaller than the wavelength, and a value for a range is a mean over photon energy. The dip is the lowest clear local minimum from 390 to 750 nm, and its place is only rough.", "These are the figures of the magnetic order that is given, and can change much with that order. The plasma energy and colour can be far off if the moments are false.", "The lowest plasmon is taken as the first energy at which ε₁ rises through zero with an ε₂ under 2, or under 5 if that zero is sharp. The strongest peak of energy loss can lie far higher. Over 8 eV ε₁ often grazes zero, so the plasmon can be many eV wide, and another zero could have counted. Its energy hasn't been tested against measurement.", "The remaining notes are on the crystal's structure and ground state.", "r²SCAN puts the magnetic metals Cr, Fe and Co too low in energy beside many of their compounds, so one that has been made can seem unstable, most of all where that element is among its competing phases.", "r²SCAN can give a metal moments that are too large, or that the real one lacks, and can choose the wrong order.", "r²SCAN's large moments on Cr made several metals' volumes over 5% too large in our tests."], "values": {"unscreened_plasma_energy_of_free_electrons_eV": 3.37, "least_unscreened_plasma_energy_over_polarisations_eV": 2.74, "polarisation_of_plasmon_and_onset": "across c", "lowest_plasmon_eV": 16.69, "interband_onset_eV": null, "reflectance_percent": {"450 nm": 45, "550 nm": 50, "633 nm": 48, "650 nm": 49}, "permittivity_at_633_nm": {"ε1": 3.7, "ε2": 17}, "dip_in_reflectance": {"wavelength_nm": 450, "reflectance_percent": 45}, "interband_ε2": {"0.5 eV": 43, "0.75 eV": 39, "1 eV": 27, "1.25 eV": 21, "1.5 eV": 22, "2 eV": 17, "3 eV": 15, "5 eV": 9.3}, "colour_CIELAB": {"L*": 76, "a*": -3, "b*": 4, "C*": 5}, "sunlight_absorbed_by_an_opaque_piece_percent": 47, "daylight_through_a_10_nm_film_percent": 25, "width_of_hyperbolic_range_eV": 0.0, "absorption_of_a_small_sphere_in_water_um2_per_um3": {"400 to 700 nm": 14, "700 to 1350 nm": 5.8}, "mean_interband_ε2_from_800_to_2500_nm": 30}, "structure": {"cell": {"a": 4.108, "c": 10.985}, "sites": [["Cr", "1a", 0, 0, 0], ["Cr", "2c", 0, 0, 0.254], ["Ni", "1b", 0, 0, 0.5], ["Sb", "2d", "1/3", "2/3", 0.1265], ["Sb", "2d", "1/3", "2/3", 0.6109]], "relaxed_in": "r²SCAN", "starting_structure": "a calculated one from the Materials Project"}, "ground_state": {"method": "r²SCAN", "program": "dft", "energy_above_hull_meV_per_atom": 23, "magnetic_order": "ferrimagnetic"}, "notes_on_the_results": {"notes": ["The free electrons' plasma energy is 3.37 eV (3.6 across c and 2.7 along c). The plasmon is given for light polarised across c, where the crystal conducts best. That polarisation's ε₁ first rises through zero at 1.15 eV, but with an ε₂ of 22 that is too damped to count as a plasmon. The lowest zero that is sharp, or has little loss, is the plasmon at 16.69 eV.", "For light polarised across c, the ε₂ of the transitions between bands is already over 1 at 0.3 eV, the lowest energy that is looked at, so no onset is given. A clear window, in which it stays under 1 just above the plasmon, is looked for only where the plasmon lies under 5 eV.", "At 633 nm, depending on the polarisation, it reflects 50% across c and 45% along c, a contrast of 5 points.", "The absorption of a small sphere of it in water has no strong, clear peak between 0.5 and 5 eV, but rises to 58 μm² per μm³ by 5 eV. The sphere's plasmon needs ε₁ near −3.5 and a small ε₂.", "From 0.43 eV to 1.14 eV, ε₁ is negative for one polarisation and positive for another, and that is the widest of several such stretches. But to count as hyperbolic it has to be larger in size than ε₂ in both, and no such range is 0.05 eV wide. Within that stretch it comes nearest at 0.54 eV, where ε is −11 + 52i across c and 9.9 + 50i along c."]}, "run_times": {"this_property": ["r²SCAN single point with independent-particle optics (8 atoms, 576 k-points, 130 bands, k·p interpolation between the k-points, spin-polarised): 94 s on 16 vCPUs (Intel Xeon)."]}}